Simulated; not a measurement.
{"guest": "Mg", "face": "Mo(110)", "about": "Mg in place of Mo, from the face inwards. That bears on whether it gathers at the face of a growing film of Mo, or is buried in it. The face was cut from the crystal with a = 3.15 Å.", "method": "Plane-wave PAW DFT in VASP 6.6.1, with its usual datasets at 450 eV. rev-vdW-DF2 made the structures, from the proposals of the learned potential PET-MAD. RPBE, BEEF-vdW and r²SCAN+rVV10 are single points on those, with all lengths scaled to each one's own lattice. The face is an ideal one, in a small cell with no other defect, and energies are electronic unless they say otherwise. The slab is Mo48, 11.1 Å thick with its lowest 16 atoms held, in a cell of 0.56 nm² by 24.6 Å. Its k-mesh is 3×3 for structures and 5×5 for energies, which are extrapolated from a Gaussian smearing of 0.2 eV, and have a dipole correction. The slab's runs have no spin, and each state was tested for a magnet from one start in rev-vdW-DF2. Against rev-vdW-DF2's, lengths are +0.9% in RPBE, +0.6% in BEEF-vdW, +0.0% in r²SCAN+rVV10. The guest is counted from solid Mg, and the atom that it replaces from solid Mo.", "search": "One Mo atom was replaced in each of 3 of its planes. At each site, PET-MAD relaxed 32 starts up to 1.5 Å off the site, and DFT the lowest one or two that stayed within 2.4 Å of it and left the other atoms on theirs. Any structure in which whole planes of the film had slid was set aside, even if lower, since these values are for the unfaulted film. The guest may be lower between the atoms, on top of the face, or where a neighbour has filled the site, none of which is sought here, and nor is any barrier.", "known_errors": ["Our check against measurements, mostly quoted ones, had only lone atoms in pure metals, with no halogen and only two on a lattice site. It added the interstitials' zero-point energies. For the deepest H's energy against the enthalpy of solution in the bulk, in 14 cases (H), rev-vdW-DF2 was off by a mean 0.11 eV (24% of their mean size), and by 21% in the changes between them, which met our mark. The first figure is 42% in RPBE, 52% in BEEF-vdW and 23% in r²SCAN+rVV10. For the face's state against the deepest, beside the enthalpy of segregation, in 15 cases (C, S, Si and H), rev-vdW-DF2 was off by a mean 0.29 eV (23% of their mean size), and by 56% in the changes between them, which missed our mark. The first figure is 25% in RPBE, 25% in BEEF-vdW and 30% in r²SCAN+rVV10. Those on a lattice site were off by 0.70 eV (50%) and 0.75 eV (79%), against measurements that we had marked beforehand as weak.", "In random samples, the differences between a case's states and tops moved by a mean 0.01 eV (1% of their mean size) and at most 0.10 eV, in 174 cases, with two more k-points each way in rev-vdW-DF2. Lone atoms' formation energies then moved by a mean 0.01 eV (1% of their mean size) and at most 0.14 eV, in 171 cases. The Bader charges' grid wasn't tested.", "Our DFT code, a second code with its own datasets, differed on the energies between states and tops by a mean 0.02 eV (1% of their mean size) and at most 0.14 eV, in 122 cases, and in r²SCAN+rVV10 by a mean 0.02 eV (1% of their mean size) and at most 0.15 eV, in 122 cases. It didn't repeat the formation energies.", "On lattice sites, a larger slab moved those differences in rev-vdW-DF2 by a mean 0.11 eV (13% of their mean size) and at most 0.53 eV, in 18 cases, and the formation energies by a mean 0.09 eV (5% of their mean size) and at most 0.59 eV, in 20 cases.", "Between the atoms, a larger slab moved those differences in rev-vdW-DF2 by a mean 0.08 eV (4% of their mean size) and at most 0.37 eV, in 9 cases, and the formation energies by a mean 0.05 eV (4% of their mean size) and at most 0.20 eV, in 9 cases.", "With three times the starts, on the same potential, 1 of 119 states and 1 of 15 tops were new or over 0.05 eV lower."], "sites": [{"site_under_the_outermost_atoms_Å": 0.0, "the_guest_lies": "in the site", "formation_energy_eV": {"rev-vdW-DF2": -0.51, "RPBE": -0.36, "BEEF-vdW": -0.43, "r²SCAN+rVV10": -0.44, "range": "0.15 eV, 34% of their mean size", "signs": "agree"}, "energy_over_that_at_4.4_Å_eV": {"rev-vdW-DF2": -1.26, "RPBE": -1.11, "BEEF-vdW": -1.18, "r²SCAN+rVV10": -1.25, "range": "0.15 eV, 12% of their mean size", "signs": "agree"}, "in_rev-vdW-DF2": {"move_off_the_site_Å": 0.51, "height_over_the_clean_face's_outermost_atoms_Å": 0.51, "nearest_neighbours_Å": {"Mo": [2.9, 2.9, 2.9, 2.9, 3.09, 3.09, 3.14, 3.14, 3.42, 3.42]}, "bader_charge_e": 1.29, "largest_move_of_a_film_atom_Å": 0.13, "it_and_its_neighbours_Å": "Mg 0.00 0.00 0.51; Mo -2.67 -0.98 -0.04; Mo -0.03 -2.85 -0.04; Mo 2.67 0.98 -0.04; Mo 0.04 2.85 -0.04; Mo -1.29 0.91 -2.14; Mo 1.29 -0.91 -2.14; Mo -2.53 1.79 0.01; Mo 2.53 -1.79 0.01; Mo -1.27 -1.80 -2.11; Mo 1.27 1.80 -2.11"}}, {"site_under_the_outermost_atoms_Å": 2.1, "the_guest_lies": "in the site", "formation_energy_eV": {"rev-vdW-DF2": 0.88, "RPBE": 0.91, "BEEF-vdW": 0.88, "r²SCAN+rVV10": 0.96, "range": "0.08 eV, 9% of their mean size", "signs": "agree"}, "energy_over_that_at_4.4_Å_eV": {"rev-vdW-DF2": 0.13, "RPBE": 0.15, "BEEF-vdW": 0.14, "r²SCAN+rVV10": 0.15, "range": "0.02 eV, 14% of their mean size", "signs": "agree"}, "in_rev-vdW-DF2": {"move_off_the_site_Å": 0.01, "height_over_the_clean_face's_outermost_atoms_Å": -2.14, "nearest_neighbours_Å": {"Mo": [2.77, 2.77, 2.77, 2.77, 2.77, 2.77, 2.78, 2.78, 3.02, 3.02, 3.13, 3.13, 3.13, 3.13]}, "bader_charge_e": 1.47, "largest_move_of_a_film_atom_Å": 0.13, "it_and_its_neighbours_Å": "Mg 0.00 0.00 -2.14; Mo -2.61 -0.94 -2.12; Mo -0.01 -2.77 -2.12; Mo 0.01 2.77 -2.12; Mo 2.61 0.94 -2.12; Mo 1.37 -0.97 0.07; Mo -1.37 0.97 0.07; Mo -1.31 0.92 -4.41; Mo 1.31 -0.92 -4.41; Mo -1.26 -1.79 -0.06; Mo 1.26 1.79 -0.06; Mo 1.28 1.81 -4.35; Mo -1.28 -1.81 -4.35; Mo 2.55 -1.81 -2.11; Mo -2.56 1.81 -2.11"}}, {"site_under_the_outermost_atoms_Å": 4.4, "the_guest_lies": "in the site", "formation_energy_eV": {"rev-vdW-DF2": 0.75, "RPBE": 0.75, "BEEF-vdW": 0.75, "r²SCAN+rVV10": 0.81, "range": "0.06 eV, 8% of their mean size", "signs": "agree"}, "in_rev-vdW-DF2": {"move_off_the_site_Å": 0.01, "height_over_the_clean_face's_outermost_atoms_Å": -4.38, "nearest_neighbours_Å": {"Mo": [2.77, 2.77, 2.77, 2.77, 2.77, 2.77, 2.79, 2.79, 3.11, 3.11, 3.13, 3.13, 3.13, 3.13]}, "bader_charge_e": 1.47, "largest_move_of_a_film_atom_Å": 0.05, "it_and_its_neighbours_Å": "Mg 0.00 0.00 -4.38; Mo 1.31 -0.93 -6.63; Mo -1.31 0.93 -6.63; Mo 2.61 0.94 -4.37; Mo -0.01 -2.77 -4.37; Mo -2.61 -0.94 -4.37; Mo 0.01 2.77 -4.37; Mo 1.31 -0.93 -2.10; Mo -1.31 0.93 -2.10; Mo 1.27 1.80 -6.57; Mo -1.27 -1.80 -6.57; Mo -1.28 -1.80 -2.16; Mo 1.28 1.80 -2.16; Mo -2.56 1.81 -4.37; Mo 2.56 -1.81 -4.37"}}], "run_times": ["rev-vdW-DF2 single points on a crystal at several volumes in VASP, 2 runs (1 to 2 atoms): 353 to 495 s each on 16 vCPUs (AMD EPYC).", "RPBE single points on a crystal at several volumes in VASP, 2 runs (1 to 2 atoms): 25 to 32 s each on 16 vCPUs (AMD EPYC).", "BEEF-vdW single points on a crystal at several volumes in VASP, 2 runs (1 to 2 atoms): 420 to 449 s each on 16 vCPUs (AMD EPYC).", "r²SCAN+rVV10 single points on a crystal at several volumes in VASP, 2 runs (1 to 2 atoms): 94 to 168 s each on 16 vCPUs (AMD EPYC).", "a search with the learned potential PET-MAD, 4 runs (48 atoms): 31 to 42 s each on 16 vCPUs (AMD EPYC, Intel Xeon).", "rev-vdW-DF2 relaxation of a slab in VASP, with the learned potential PET-MAD choosing the steps, 5 runs (48 atoms): 497 to 981 s each on 16 vCPUs (AMD EPYC, Intel Xeon).", "rev-vdW-DF2 single point on a slab in VASP, with Bader's charges by critic2, 4 runs (48 atoms): 509 to 1,016 s each on 16 vCPUs (AMD EPYC, Intel Xeon).", "RPBE, BEEF-vdW and r²SCAN+rVV10 single points on a slab in VASP, 4 runs (48 atoms): 3,010 to 4,459 s each on 16 vCPUs (AMD EPYC).", "rev-vdW-DF2 test for spin in VASP, 4 runs (48 atoms): 998 to 1,898 s each on 16 vCPUs (AMD EPYC, Intel Xeon)."]}